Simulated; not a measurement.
{"formula": "AlTi4S8", "space_group": "R-3m", "property": "orbital make-up of the electronic states", "method": {"name": "r²SCAN, with Löwdin's projections of the states", "program": "our DFT code", "known_error": "In our tests on 61 crystals, our DFT code and VASP agreed within 0.05 eV on a centre and 1 point on a share nine times in ten, but another choice of orbitals often changes a share by 10 to 60% of itself, and typically moves a centre by 0.1 eV, or by 0.3 for an early metal's d and 0.7 for a metal's p."}, "notes": ["Our DFT code projects the states on free atoms' orbitals, made orthogonal by Löwdin's method, and our own script averages over energy, so counts and shares are approximate.", "A shell's centre is the mean energy of the middle 80% of its filled states, over all its element's atoms, and its marks are the means around their 10% and 90% points. Its count includes its share of the bonds, so a formally empty shell has one too.", "Energies are from the Fermi level, and states are counted down to −17 eV. A shell may have gaps between its marks, so its centre is a mean and needn't be a level. Weight in a distant band can pull a mark far out, and the centre too.", "Densities of states are of both spins, and are converged to about 5%, except beside narrow peaks and in dips. Those at the Fermi level are averaged over about 0.1 eV, so beside a steep edge they take in its tail.", "The rest of the states lies in shells that aren't named, such as most elements' outer s, or in no orbital, as between the atoms. Most metals' empty p shells aren't projected on, so their neighbours' counts and shares take in part of that weight.", "The remaining notes are on the crystal's structure and ground state.", "Without a U, r²SCAN can turn an insulating sulfide or selenide with moments into a metal, as r²SCAN did GaV₄S₈ in our tests, though most such metals had no gap in HSE06 either."], "caution": "The crystal's structure or ground state is in some doubt; see the notes after the results.", "values": {"filled_shells": {"Al 3p": {"electrons_per_atom": 1.6, "centre_eV": null, "lower_mark_eV": null, "upper_mark_eV": -4.6}, "Ti 3d": {"electrons_per_atom": 2.7, "centre_eV": -3.25, "lower_mark_eV": null, "upper_mark_eV": -0.3}, "S 3p": {"electrons_per_atom": 4.6, "centre_eV": -3.87, "lower_mark_eV": -5.9, "upper_mark_eV": -2.1}}, "states_at_the_fermi_level_per_eV_per_atom": 0.31, "mean_states_per_eV_per_atom_in_ranges_from_the_fermi_level": {"−1.5 to 0 eV": 0.21, "−0.3 to 0 eV": 0.43, "0 to 0.3 eV": 0.39, "0 to 1.5 eV": 0.77}, "shares_at_the_fermi_level_percent": {"Ti 3d": 79, "S 3p": 12, "the rest": 10}, "states_at_the_fermi_level_per_eV_per_atom_of_its_element": {"Al 3p": 0.016, "Ti 3d": 0.78, "S 3p": 0.058}}, "structure": {"cell": {"a": 6.803, "c": 17.869}, "sites": [["Al", "3a", 0, 0, 0], ["Ti", "3b", 0, 0, 0.5], ["Ti", "9d", 0.5, 0, 0.5], ["S", "6c", 0, 0, 0.2452], ["S", "18h", 0.163, 0.837, 0.0838]], "relaxed_in": "r²SCAN", "starting_structure": "a calculated one from the Alexandria database"}, "ground_state": {"method": "r²SCAN", "program": "our DFT code", "energy_above_hull_meV_per_atom": 68, "magnetic_order": "antiferromagnetic"}, "notes_on_the_results": {"notes": ["Part of Al 3p lies far down, among the s bands, which pull its lower mark down to −14.2 eV, and can pull its centre too, which comes out at −9.18 eV, so neither is given as a value.", "Part of Ti 3d lies far down, among the s bands, which pull its lower mark down to −8.2 eV, so that isn't given as a value.", "Within 1.5 eV of the Fermi level the density of states, per eV and atom and averaged over about 0.1 eV, is highest (1.21) at the upper end of that range. Within 1.5 eV of the Fermi level it is lowest (0.041) at −0.85 eV.", "The remaining notes are on the crystal's structure and ground state.", "The crystal lies 68 meV per atom above another structure of this formula, one built by analogy with a form of GaTi₄S₈, in space group F-43m.", "Only some starts reach its moments, and DFT often gives such a metal moments that the real one lacks, so this one's may not be real."]}, "run_times": {"this_property": ["Our DFT code, r²SCAN single point with density of states, 2 runs (26 atoms, 630-point k-mesh for the density of states, spin-polarised): 83 s (100 k-points) and 7.4 min (384 k-points) on 16 vCPUs."]}}